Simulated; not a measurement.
{"formula": "MgSeF6", "space_group": "P2_1/c", "property": "effective masses", "method": {"name": "r²SCAN without spin–orbit coupling or phonons, as the bare bands' conductivity masses, averaged over each edge's carriers at 300 K", "program": "The DFT code and BoltzTraP2 26.3.1", "known_error": "We have no test on bands as narrow as its holes', whose masses depend strongly on the functional, and whose real carriers often hop as small polarons, while in our tests the electrons' masses of 12 semiconductors were 8% off HSE06's."}, "notes": ["A carrier's mass is the harmonic mean over directions.", "The distance to the next band is the least at one k-point, among the states within 0.1 eV of the edge.", "Coordinates of k are in the reciprocal axes of the conventional cell.", "The remaining notes are on the crystal's structure and ground state.", "The gap of a halide in r²SCAN is typically 25 to 35% too narrow, by our tests."], "structure": {"cell": {"a": 5.186, "b": 5.427, "c": 9.134, "beta": 124.51}, "sites": [["Mg", "2a", 0, 0, 0], ["Se", "2d", 0.5, 0, 0.5], ["F", "4e", 0.1425, 0.1945, 0.4463], ["F", "4e", 0.2575, 0.7012, 0.4465], ["F", "4e", 0.3622, 0.0225, 0.2536]], "relaxed_in": "r²SCAN", "starting_structure": "a calculated one from the Alexandria database"}, "values": {"electron_mass_mₑ": 1.8, "electron_masses_by_direction_mₑ": {"along b": 1.5, "at 6° from the normal to the ab plane": 1.9, "at 6° from a": 2.2}, "electron_density_of_states_mass_mₑ": 3.2, "effective_density_of_conduction_states_at_300_K_per_cm3": 1.4e+20, "conduction_bottom_at": "zone-boundary point k = (0.5, 0, 0)", "distance_to_the_next_conduction_band_eV": 0.0, "hole_mass_mₑ": 11, "hole_masses_by_direction_mₑ": {"along b": 5.9, "at 5° from the normal to the ab plane": 12, "at 5° from a": 34}, "hole_density_of_states_mass_mₑ": 23, "effective_density_of_valence_states_at_300_K_per_cm3": 2.8e+21, "valence_top_at": "near k = (0, 0.3, 0)", "distance_to_the_next_valence_band_eV": 0.0}, "ground_state": {"method": "r²SCAN", "program": "dft", "energy_above_hull_meV_per_atom": 129, "magnetic_order": "none"}, "notes_on_the_results": {"notes": ["Two bands meet at the conduction bottom, to within 5 meV."]}, "run_times": {"this_property": ["r²SCAN single point with band energies, 5 runs (16 atoms, 48 k-points): from 8 s (bands at 78 k-points) to 19 s (bands at 290 k-points) on 16 vCPUs (AMD EPYC), summing to 70 s.", "r²SCAN single point with band energies (16 atoms, 48 k-points, bands at 1 k-point): 8 s on 4 vCPUs (AMD EPYC).", "BoltzTraP2, band interpolation and Boltzmann transport (16 atoms, 6 bands, 588 irreducible k-points): 9 s on 4 vCPUs (AMD EPYC).", "Together these used 20 vCPU-minutes."]}}